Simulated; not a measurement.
{"formula": "CuHfTiS4", "space_group": "Imma", "property": "magnetic moments under pressure", "method": {"name": "r²SCAN, from cells of slightly less and more volume with the shape and atoms relaxed, at 0 K", "program": "dft", "known_error": "In our tests of r²SCAN on three strongly magnetic metals, the net moment's fall with pressure was within 12% of the measured one in two of them, but three times too small in YFe₂, and in 29 crystals whose d ln m/d ln V was 1 or more, another meta-GGA found no magnetic order in half, and typically differed by a factor of two in the rest."}, "notes": ["The values leave out spin–orbit coupling.", "The remaining notes are on the crystal's structure and ground state.", "Without a U, r²SCAN can turn an insulating sulfide or selenide with moments into a metal, as r²SCAN did GaV₄S₈ in our tests, though most such metals had no gap in HSE06 either.", "r²SCAN can give a metal moments that are too large, or that the real one lacks, and can choose the wrong order."], "caution": "The crystal's structure or ground state is in some doubt; see the notes after the results.", "values": {"log_moment_slope_with_log_volume": 2.49, "hydrostatic_bulk_modulus_GPa": 90.7}, "structure": {"cell": {"a": 7.123, "b": 7.288, "c": 10.187}, "sites": [["Cu", "4e", 0, 0.25, 0.6318], ["Hf", "4a", 0, 0, 0], ["Ti", "4c", 0.25, 0.25, 0.25], ["S", "8h", 0, 0.0125, 0.2489], ["S", "8i", 0.2479, 0.25, 0.0055]], "relaxed_in": "r²SCAN", "starting_structure": "a calculated one from the Alexandria database"}, "ground_state": {"method": "r²SCAN", "program": "dft", "energy_above_hull_meV_per_atom": 7, "magnetic_order": "ferrimagnetic", "kind_of_order_is_decided_in_this_method": false}, "notes_on_the_results": {"notes": ["With 2% less and more volume (steps of 0.02 in ln V), and the shape and atoms relaxed, in the same magnetic order, the pressure changes by +1.91 and −1.72 GPa, which is a bulk modulus of 90.7 GPa. Each 1% of volume changes a by 0.37%, b by 0.28% and c by 0.34%.", "The integral of the spin density's size, which is 0.14 μB per atom, changes by −5.45% when squeezed and by +4.50% when stretched, so d ln m/d ln V is 2.49. The net moment changes by +0.005 and −0.001 μB per formula unit.", "The remaining notes are on the crystal's structure and ground state.", "The magnetic order is undecided, since the lowest states are too close to rank with confidence.", "In its magnetic order, a distortion shifts atoms by up to 0.04 Å, which is averaged out in the structure that is given."]}, "run_times": {"this_property": ["r²SCAN relaxation in a fixed cell, 7 runs (28 atoms, 192 k-points, spin-polarised): from 2.7 min to 7.5 min (both of those: 3 steps) on 16 vCPUs, summing to 30 min."]}}